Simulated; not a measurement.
{"formula": "Mg2VBr6", "space_group": "P-31m", "property": "relaxed structure and formation energy", "method": {"name": "r²SCAN+U+rVV10 (U = 1 eV on V)", "program": "dft", "known_error": "On oxides and halides with a U in our tests, it missed measured formation enthalpies by 0.03 eV per atom and volumes by 2% on average. Its competing phases and elements may have used any of our builds. Put on one zero, their energies agreed within 0.13 meV per atom in nine of ten, but about one magnetic run in fifty ended in another state."}, "notes": ["A learned potential took the relaxation's first steps, and DFT finished it. No distortion of lower symmetry was looked for, except any that an order of spins or orbitals brings, so the crystal may be unstable against one.", "The hull is built from a list of measured and predicted phases of these elements, in the same method. Most of those were relaxed by a learned potential and then loosely by DFT, which in a few left the potential's cell as it was.", "The energies of the metals with a U, and of O₂, F₂ and Cl₂, each have a shift that is fitted to measured formation enthalpies.", "The formation energy is relative to hcp Mg, V's fitted energy and solid Br₂.", "Our list of phases has no other structure of this formula, so none was compared.", "Its gap is called direct or indirect in the zone of the magnetic cell, which is twice as large as the crystal's primitive cell and folds its bands.", "In our tests on five chlorides and bromides, the gap in r²SCAN with a U was up to 1.5 eV too narrow.", "r²SCAN+U+rVV10 can choose the wrong magnetic order, or give one to a crystal that really has none."], "structure": {"cell": {"a": 6.608, "c": 6.237}, "sites": [["Mg", "2c", "1/3", "2/3", 0], ["V", "1a", 0, 0, 0], ["Br", "6k", 0.3315, 0, 0.2398]], "relaxed_in": "r²SCAN+U+rVV10 (U = 1 eV on V)", "before_relaxation": {"source": "a guess, made by putting other elements into another crystal's structure, and relaxing or resizing it with learned potentials", "space_group": "P-31m", "cell": {"a": 6.642, "c": 6.988}, "sites": [["Mg", "2c", "1/3", "2/3", 0], ["V", "1a", 0, 0, 0], ["Br", "6k", 0.33, 0, 0.2131]]}}, "values": {"formation_energy_eV_per_atom": -1.544, "energy_above_hull_meV_per_atom": 0, "band_gap_eV": 3.35, "gap_is_direct": false, "least_direct_gap_eV": 3.38, "density_g_per_cm3": 4.08, "volume_Å3_per_atom": 26.21, "magnetic_order": "antiferromagnetic", "kind_of_order_is_decided_in_this_method": true, "net_moment_μB_per_formula_unit": 0.0, "dimensions_of_bonding": 2, "is_polar": false, "nearest_neighbours_Å": {"V–Br": 2.65, "Mg–Br": 2.67}, "neighbours": {"Mg": "6 Br at 2.67 Å [MgBr₆ octahedron]", "V": "6 Br at 2.65 Å [VBr₆ octahedron]", "Br": "1 V at 2.65 Å and 2 Mg at 2.67 Å"}, "shortest_distances_of_other_pairs_Å": {"Mg–Mg": 3.82, "Mg–V": 3.82}, "lowest_mixture_of_other_formulas": [{"formula": "MgVBr4", "space_group": "P2/m", "share_of_atoms": 0.667, "formation_energy_eV_per_atom": -1.46, "structure_is_from": "Alexandria"}, {"formula": "MgBr2", "space_group": "P-3m1", "share_of_atoms": 0.333, "formation_energy_eV_per_atom": -1.71, "structure_is_from": "the Materials Project"}], "energy_above_that_mixture_meV_per_atom": 0}, "notes_on_the_results": {"notes": ["The lowest orders that were compared lie within 1 meV per magnetic atom of each other, so in this method the crystal would order only below about 10 K, if at all, unless other pairs of spins couple more strongly.", "Through its 6 Br, Mg shares edges with 3 Mg and 3 V. Through its 6 Br, V shares edges with 6 Mg.", "The strongest bonds, judged by their lengths, form layers, and the shortest contact between those is Br–Br at 3.92 Å.", "Occupations of the d shells' natural orbitals, out of 1 for each spin, with U = 1 eV on V: V, majority 0.99 × 3, 0.17 × 2 and minority 0.13 × 2, 0.03 × 3."]}, "run_times": {"relaxation_and_ground_state": ["The learned potential PET-OMat, first guess at the structure, which DFT may not use (9 atoms): 13 s on 4 vCPUs (Intel Xeon).", "r²SCAN+U+rVV10 single point, 7 runs: from 5 s (9 atoms, 36 k-points, light settings) to 18 s (9 atoms, 81 k-points, spin-polarised, light settings) on 4 vCPUs (Intel Xeon), summing to 77 s.", "r²SCAN+U+rVV10 single point, 5 runs (18 atoms, spin-polarised, light settings): from 5 s to 14 s (both of those: 48 k-points) on 16 vCPUs, summing to 52 s.", "r²SCAN+U+rVV10 relaxation, 4 runs (spin-polarised): from 7 s (9 atoms, 4×4×4 k-mesh, 2 steps) to 30 s (18 atoms, 96 k-points, 2 steps) on 16 vCPUs (Intel Xeon), summing to 60 s.", "r²SCAN+U+rVV10 single point with band energies, 2 runs (18 atoms, 96 k-points, spin-polarised): 36 s (bands at 67 k-points) and 45 s (bands at 71 k-points) on 16 vCPUs (Intel Xeon).", "Together these used 57 vCPU-minutes."]}}